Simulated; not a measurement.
{"formula": "MgGa2Se4", "space_group": "R-3m", "property": "effective masses", "method": {"name": "r²SCAN+rVV10 without spin–orbit coupling or phonons, as the bare bands' conductivity masses, averaged over each edge's carriers at 300 K", "program": "The DFT code and BoltzTraP2 26.3.1", "known_error": "In our tests against HSE06 with spin–orbit coupling, r²SCAN's mean masses were 8% off for the electrons of 12 semiconductors and 13% off for the holes of nine, which were mostly too light."}, "notes": ["A carrier's mass is the harmonic mean over directions.", "The distance to the next band is the least at one k-point, among the states within 0.1 eV of the edge.", "Spin–orbit coupling splits a degenerate valence top, and can make the holes' density-of-states mass lighter.", "Values are capped at 50 mₑ. A heavier mass is only rough, and the interpolation's noise can make it far too light."], "caution": "The crystal's structure or ground state is in some doubt; see the notes after the results.", "values": {"electron_mass_mₑ": 0.15, "electron_masses_by_direction_mₑ": {"in the ab plane": 0.13, "along c": 0.21}, "electron_density_of_states_mass_mₑ": 0.15, "effective_density_of_conduction_states_at_300_K_per_cm3": 1.4e+18, "conduction_bottom_at": "Γ", "distance_to_the_next_conduction_band_eV": 0.71, "hole_mass_mₑ": 2.2, "hole_masses_by_direction_mₑ": {"in the ab plane": 1.5, "along c": "over 50"}, "hole_density_of_states_mass_mₑ": 5.8, "effective_density_of_valence_states_at_300_K_per_cm3": 3.5e+20, "valence_top_at": "Γ", "distance_to_the_next_valence_band_eV": 0.0}, "structure": {"cell": {"a": 3.885, "c": 38.583}, "sites": [["Mg", "3a", 0, 0, 0], ["Ga", "6c", 0, 0, 0.237], ["Se", "6c", 0, 0, 0.1243], ["Se", "6c", 0, 0, 0.2968]], "relaxed_in": "r²SCAN+rVV10", "starting_structure": "a calculated one from the Alexandria database"}, "ground_state": {"method": "r²SCAN+rVV10", "program": "dft", "energy_above_hull_meV_per_atom": 11, "magnetic_order": "none"}, "notes_on_the_results": {"notes": ["Holes, whose edge lies at Γ: 1.49 mₑ in the ab plane and 140 along c, with a harmonic mean of 2.23. Their density-of-states mass, with all bands and valleys, is 5.84 mₑ. Two bands meet at the edge, to within 5 meV.", "The remaining notes are on the crystal's structure and ground state.", "The crystal lies 11 meV per atom above another structure of this formula, one built by analogy with a form of ZnGa₂Se₄, in space group I-4.", "At its size, the gap in r²SCAN+rVV10 is typically 20 to 40% too narrow, by our tests, and can be under half the real one."]}, "run_times": {"this_property": ["r²SCAN+rVV10 single point with band energies, 2 runs (7 atoms, 128 k-points): 9 s (bands at 49 k-points) and 12 s (bands at 64 k-points) on 4 vCPUs (AMD EPYC).", "r²SCAN+rVV10 single point with band energies, 4 runs (7 atoms, 128 k-points): from 6 s (bands at 165 k-points) to 8 s (bands at 320 k-points) on 16 vCPUs (AMD EPYC), summing to 29 s.", "BoltzTraP2, band interpolation and Boltzmann transport (7 atoms, 5 bands, 503 irreducible k-points): 27 s on 4 vCPUs (AMD EPYC).", "Together these used 11 vCPU-minutes."]}}